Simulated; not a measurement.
{"formula": "Sr2MgPd4Al3", "space_group": "P-4m2", "property": "optical response and colour of a metal", "method": {"name": "r²SCAN", "program": "dft", "known_error": "In our tests on 21 metals, its reflectance near 633 nm missed the measured one by 4 percentage points in the median, but by 19 to 28 in copper, TiN and AuAl₂, and in an earlier test by 38 in VN."}, "notes": ["The spectrum is that of independent particles, without local fields or spin–orbit coupling. The free electrons' damping isn't calculated, but taken as 0.1 eV. The transitions between bands are smeared by 0.1 eV, and their lifetimes, which would smooth peaks and dips, are left out.", "A reflectance is a flat surface's at normal incidence, and the colour is that of its mirror reflection in daylight. They and ε are means over polarisations. The film is free-standing and has that mean ε, and the sunlight is AM1.5G. The sphere is far smaller than the wavelength, and a value for a range is a mean over photon energy.", "The lowest plasmon is taken as the first energy at which ε₁ rises through zero with an ε₂ under 2, or under 5 if that zero is sharp. The strongest peak of energy loss can lie far higher. Over 8 eV ε₁ often grazes zero, so the plasmon can be many eV wide, and another zero could have counted. Its energy hasn't been tested against measurement."], "values": {"unscreened_plasma_energy_of_free_electrons_eV": 4.93, "least_unscreened_plasma_energy_over_polarisations_eV": 4.08, "polarisation_of_plasmon_and_onset": "across c", "lowest_plasmon_eV": 11.46, "interband_onset_eV": null, "reflectance_percent": {"450 nm": 61, "550 nm": 74, "633 nm": 72, "650 nm": 74}, "permittivity_at_633_nm": {"ε1": -12, "ε2": 9.9}, "interband_ε2": {"0.5 eV": 90, "0.75 eV": 45, "1 eV": 39, "1.25 eV": 27, "1.5 eV": 18, "2 eV": 9.7, "3 eV": 4.2, "5 eV": 4.0}, "plasmonic_quality_−ε1/ε2_at_633_nm": 1.2, "colour_CIELAB": {"L*": 88, "a*": -4, "b*": 10, "C*": 11}, "sunlight_absorbed_by_an_opaque_piece_percent": 27, "daylight_through_a_10_nm_film_percent": 41, "width_of_hyperbolic_range_eV": 0.0, "absorption_of_a_small_sphere_in_water_um2_per_um3": {"400 to 700 nm": 38, "700 to 1350 nm": 3.7}, "mean_interband_ε2_from_800_to_2500_nm": 39}, "structure": {"cell": {"a": 4.469, "c": 10.281}, "sites": [["Sr", "2g", 0, 0.5, 0.2599], ["Mg", "1a", 0, 0, 0], ["Pd", "1c", 0.5, 0.5, 0.5], ["Pd", "1d", 0, 0, 0.5], ["Pd", "2g", 0, 0.5, 0.8632], ["Al", "1b", 0.5, 0.5, 0], ["Al", "2g", 0, 0.5, 0.6138]], "relaxed_in": "r²SCAN", "starting_structure": "a calculated one from the Alexandria database"}, "ground_state": {"method": "r²SCAN", "program": "dft", "energy_above_hull_meV_per_atom": 11, "magnetic_order": "none"}, "notes_on_the_results": {"notes": ["The free electrons' plasma energy is 4.93 eV (5.3 across c and 4.1 along c). The plasmon is given for light polarised across c, where the crystal conducts best. That polarisation's ε₁ first rises through zero at 5.09 eV, but with an ε₂ of 3.4 that is too damped to count as a plasmon. With such a loss a zero counts only if its width is under a fifth of its energy, and this one's width is 5.01 eV. The lowest zero that is sharp, or has little loss, is the plasmon at 11.46 eV.", "Up to 8 eV, the mean ε₂ of the transitions between bands has a local peak of 5.3 at 3.5 eV. For light polarised across c, the ε₂ of the transitions between bands is already over 1 at 0.3 eV, the lowest energy that is looked at, so no onset is given. A clear window, in which it stays under 1 just above the plasmon, is looked for only where the plasmon lies under 5 eV.", "At 633 nm, by axis, ε is −10 + 10i across c and −17 + 9.0i along c. Depending on the polarisation, it reflects 68% across c and 81% along c, a contrast of 14 points by the unrounded values.", "Between 0.5 and 5 eV, a small sphere of it in water absorbs with its most prominent peak at 2.85 eV, where its cross-section for each volume is 82 μm² per μm³ and ε is −3.3 + 2.7i for the polarisation that absorbs most. The sphere's plasmon needs ε₁ near −3.5 and a small ε₂.", "From 4.13 eV to 4.53 eV, ε₁ is negative for one polarisation and positive for another, and that is the widest of several such stretches. But to count as hyperbolic it has to be larger in size than ε₂ in both, and no such range is 0.05 eV wide. Within that stretch it comes nearest at 4.32 eV, where ε is −1.4 + 3.7i across c and 0.77 + 5.0i along c."]}, "run_times": {"this_property": ["r²SCAN single point with independent-particle optics (10 atoms, 294 k-points, 89 empty bands, k·p interpolation between the k-points): 35 min on 4 vCPUs (AMD EPYC)."]}}